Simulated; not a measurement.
{"formula": "RuIn3", "space_group": "P4_2/mnm", "property": "surface energy and band edges", "of": {"face": "(1 1 1)", "termination": "half a plane of In, with In at 0.19 Å beneath it as cut"}, "method": {"name": "r²SCAN on a slab", "program": "dft", "known_error": "In our r²SCAN tests on ten faces, ionisation energies were 0.8 eV too low on average and up to 1.7 (MgO and ZnO), and seven faces' affinities 0.4 eV off on average and up to 1.2; the surface energy is untested."}, "notes": ["The band edges given are the crystal's own.", "The surface stress is rough: in our test on one face of a metal, it went from 0.8 to 1.9 N/m with the mesh and the thickness.", "The cut leaves half of one plane on each side, and a face that ends in a whole plane can have very different values.", "The cut breaks 20.5 In–In (3.08 to 3.45 Å), 11.4 Ru–In (2.65 to 2.78 Å) and 1.1 Ru–Ru (3.10 Å) bonds per nm², for the two new faces together.", "The slab is bare and stoichiometric. A learned potential (PET-OMat) chose its cut and starting positions, from which r²SCAN relaxed it, with its middle held. A reconstruction may have been missed.", "The remaining notes are on the crystal's structure and ground state.", "In an intermetallic compound, boride, carbide or silicide of a transition metal, the gap in r²SCAN can be too wide as well as too narrow."], "caution": "Some of these results are doubtful; see the notes after them.", "structure": {"cell": {"a": 7.022, "c": 7.297}, "sites": [["Ru", "4f", 0.156, 0.156, 0], ["In", "4c", 0, 0.5, 0], ["In", "8j", 0.3448, 0.3448, 0.2636]], "relaxed_in": "r²SCAN", "starting_structure": "a calculated one from the Materials Project", "slab": {"atoms": 160, "thickness_A": 20.5, "surface_cell": {"a": 9.93, "b": 17.65, "gamma": 90.0}}}, "values": {"surface_energy_J_per_m2": 1.09, "ionisation_energy_eV": 4.27, "electron_affinity_eV": 3.89, "work_function_eV": 4.08, "gap_at_face_eV": 0.0, "tensile_surface_stress_averaged_over_directions_N_per_m": 1.6, "outer_atoms_move_out_from_slab_middle_A": {"In": -0.09}}, "ground_state": {"method": "r²SCAN", "program": "dft", "energy_above_hull_meV_per_atom": 0, "magnetic_order": "none"}, "notes_on_the_results": {"notes": ["Relaxing moves In atoms by up to 1.5 Å, so the values are of a face that has rearranged, and may no longer end as it was cut.", "The face has states of its own at the Fermi level. Moments or a larger reconstruction could open a gap and lower the energy.", "HSE06 wasn't run on this slab, and so gives no band edges, but it gives the crystal a gap of 0.56 eV. In our tests on eight semiconductors of Ru or Ir, HSE06's gaps were 0.3 eV wider than measured on average, and r²SCAN's were the nearer in six.", "Another cut of this face gives 1.07 J/m², as the mean of its two sides."]}, "run_times": {"this_property": ["The learned potential PET-OMat, first guess at the structure, which DFT may not use (16 atoms): 7 s on 4 vCPUs (AMD EPYC).", "The learned potential PET-OMat, screening and relaxations of candidate slabs, 3 runs (at most 128 atoms): from 51 s (1 face) to 8.0 min (13 faces) on 16 vCPUs, summing to 10 min.", "r²SCAN single point, 25 runs: from 11 s (16 atoms, 576 k-points) to 27 min (80 atoms, 36 k-points, cell with vacuum) on 16 vCPUs, summing to 2.1 h.", "r²SCAN single point, 7 runs: from 10 s (16 atoms, 80 k-points) to 2.1 min (32 atoms, 9 k-points, cell with vacuum) on 4 vCPUs (AMD EPYC), summing to 6.1 min.", "r²SCAN single point, 4 runs (cell with vacuum): from 10 min (96 atoms, 36 k-points) to 40 min (160 atoms, 24 k-points) on 32 vCPUs, summing to 79 min.", "r²SCAN relaxation in a fixed cell, 16 runs (cell with vacuum): from 2.9 min (32 atoms, 30 k-points, 4 steps) to 2.2 h (96 atoms, 16 k-points, 3 steps) on 16 vCPUs, summing to 6.6 h.", "r²SCAN relaxation in a fixed cell, 2 runs (160 atoms, cell with vacuum): 58 min (12 k-points, 4 steps) and 62 min (6 k-points, 6 steps) on 32 vCPUs (AMD EPYC).", "HSE06 single point with band energies (16 atoms, 54 k-points, bands at 7 k-points): 5.6 min on 16 vCPUs (AMD EPYC).", "r²SCAN single point with band energies (16 atoms, 54 k-points, bands at 1 k-point): 29 s on 4 vCPUs (AMD EPYC).", "r²SCAN single point with band energies (160 atoms, 24 k-points, bands at 12 k-points, cell with vacuum): 64 min on 32 vCPUs (Intel Xeon).", "HSE06 single point, 3 runs (9 k-points, cell with vacuum): from 6.2 min (32 atoms) to 1.8 h (48 atoms) on 16 vCPUs, summing to 2.1 h.", "HSE06 single point, 2 runs (64 atoms, cell with vacuum): 1.9 h (9 k-points) and 1.9 h (6 k-points) on 32 vCPUs (AMD EPYC).", "Together these used 440 vCPU-hours.", "These runs were for 6 cuts of its faces together."]}}